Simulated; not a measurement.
{"material": "amorphous Zr₀.₈Ca₀.₂O₁.₈ on GaN", "family": "amorphous insulators on GaN and silicon carbide", "design": {"channel": "GaN", "host": "Zr", "guest": "Ca", "share": 0.2, "nitrogen": 0}, "what": "one periodic stack of amorphous Zr₀.₈Ca₀.₂O₁.₈ and GaN(0001), with two interfaces", "formula": "Ca8Ga120Zr32H18N120O81", "method": "Quenched from the melt with the learned potential PET-MAD, and partly relaxed in r²SCAN with the channel's inner planes held. The barriers use this stack's line-up, HSE06 edges for the channel, and dielectric-dependent PBE0 edges for the vibrating glass. The channel is two mirrored halves, whose backs are capped with hydrogen and face each other across a gap.", "check_against_measurements": {"summary": "Barriers for holes were compared with 18 photoemission values from three groups, mostly of simple oxides on GaN. A change of insulator within one group's values was 0.63 eV off, against 1.03 eV for predicting no change, but among the metal oxides alone it was hardly better than predicting no change. Barriers for electrons failed the same check (1.6 eV off, no better than no change), and oxynitrides, the interface's own dipole and the other properties are unchecked.", "properties": {"barrier for holes": {"bar": "missed, with an error in a change of 0.63 eV, where 0.5 was allowed and predicting no change gives 1.03", "least_change_taken_as_resolved": "0.65 eV"}}, "failed": {"barrier for electrons": "an error in a change of 1.63 eV, against a bar of 0.50 and 1.60 for predicting no change"}}, "known_limit": "Against 12 measured cases on GaN and SiC, ten of this method's conduction edges were within about 0.8 eV, as often high as low. MgO's was about 3 eV too low, and that of an oxide of Al and Ti 1.5 eV too high. So a change in the barrier for electrons between insulators was no better than predicting none.", "caveats": ["By our own rule, a cell is partly crystallised if its cations' strongest Bragg peak is over half a perfect crystal's. Glassy ones have 0.15 to 0.4 of it, and some lie between.", "The hybrid's gaps of these glasses can miss those of real films by about 2 eV either way. Silica's is 9.9 eV against a measured 8.9 (Afanas'ev and Stesmans, 2000), and MgO's barriers on GaN are 2.3 eV for holes and 0.1 for electrons, against a measured 1.2 and 2.8 (Supardan and colleagues, 2019)."], "against_photoemission": "This very pair wasn't compared. In the check's ZrO₂ on GaN, the insulator's conduction edge over the channel's valence edge is 0.32 eV below one group's measured value, and the barrier for holes is 0.75 eV above one group's measured value. This design may miss by another amount.", "quench_ps": 13.8, "partly_crystallised": false, "strongest_bragg_peak_of_the_cations": 0.329, "barriers_ev": {"electrons": 1.746, "holes": 0.917}, "r2scan_gap_at_one_k_point_ev": 2.42, "largest_force_left_ev_angstrom": 0.206, "structure_from_learned_potential": {"lattice_angstrom": [[9.567, 5.524, 0.0], [-9.567, 5.524, 0.0], [0.0, 0.0, 46.692]], "sites_fractional": [["Ga", 0.9954, 0.4957, 0.6014], ["Ga", 0.1624, 0.831, 0.6005], ["Ga", 0.9971, 0.9977, 0.6015], ["Ga", 0.1639, 0.3308, 0.6013], ["Ga", 0.3318, 0.6635, 0.5997], ["Ga", 0.3282, 0.1663, 0.5996], ["Ga", 0.4972, 0.4975, 0.6008], ["Ga", 0.6662, 0.8293, 0.6009], ["Ga", 0.5005, 0.9918, 0.5991], ["Ga", 0.6628, 0.3296, 0.5998], ["Ga", 0.8296, 0.6621, 0.601], ["Ga", 0.8304, 0.1641, 0.6008], ["N", 0.1633, 0.6637, 0.5876], ["N", 0.332, 0.9977, 0.5878], ["N", 0.1608, 0.1642, 0.5869], ["N", 0.3286, 0.4958, 0.5869], ["N", 0.4986, 0.826, 0.5859], ["N", 0.497, 0.331, 0.5868], ["N", 0.6654, 0.6627, 0.5872], ["N", 0.8322, 0.9979, 0.5875], ["N", 0.664, 0.1636, 0.5867], ["N", 0.8308, 0.4971, 0.5872], ["N", 0.9955, 0.8309, 0.5874], ["N", 0.9989, 0.3324, 0.5872], ["Ga", 0.1661, 0.666, 0.5455], ["Ga", 0.3332, 0.9996, 0.5455], ["Ga", 0.1654, 0.1665, 0.5452], ["Ga", 0.3325, 0.4992, 0.5453], ["Ga", 0.5, 0.8321, 0.5447], ["Ga", 0.4998, 0.3334, 0.5451], ["Ga", 0.6666, 0.6662, 0.5455], ["Ga", 0.8334, 0.9998, 0.5456], ["Ga", 0.6668, 0.1665, 0.5451], ["Ga", 0.8335, 0.5, 0.5453], ["Ga", 0.9992, 0.8332, 0.5455], ["Ga", 0.0003, 0.3335, 0.5455], ["N", 0.0, 0.5, 0.5316], ["N", 0.1667, 0.8333, 0.5316], ["N", 0.0, 0.0, 0.5316], ["N", 0.1667, 0.3333, 0.5316], ["N", 0.3333, 0.6667, 0.5316], ["N", 0.3333, 0.1667, 0.5316], ["N", 0.5, 0.5, 0.5316], ["N", 0.6667, 0.8333, 0.5316], ["N", 0.5, 0.0, 0.5316], ["N", 0.6667, 0.3333, 0.5316], ["N", 0.8333, 0.6667, 0.5316], ["N", 0.8333, 0.1667, 0.5316], ["Ga", 0.0, 0.5, 0.4897], ["Ga", 0.1667, 0.8333, 0.4897], ["Ga", 0.0, 0.0, 0.4897], ["Ga", 0.1667, 0.3333, 0.4897], ["Ga", 0.3333, 0.6667, 0.4897], ["Ga", 0.3333, 0.1667, 0.4897], ["Ga", 0.5, 0.5, 0.4897], ["Ga", 0.6667, 0.8333, 0.4897], ["Ga", 0.5, 0.0, 0.4897], ["Ga", 0.6667, 0.3333, 0.4897], ["Ga", 0.8333, 0.6667, 0.4897], ["Ga", 0.8333, 0.1667, 0.4897], ["N", 0.1667, 0.6667, 0.4759], ["N", 0.3333, 1.0, 0.4759], ["N", 0.1667, 0.1667, 0.4759], ["N", 0.3333, 0.5, 0.4759], ["N", 0.5, 0.8333, 0.4759], ["N", 0.5, 0.3333, 0.4759], ["N", 0.6667, 0.6667, 0.4759], ["N", 0.8333, 1.0, 0.4759], ["N", 0.6667, 0.1667, 0.4759], ["N", 0.8333, 0.5, 0.4759], ["N", 0.0, 0.8333, 0.4759], ["N", 1.0, 0.3333, 0.4759], ["Ga", 0.1667, 0.6667, 0.434], ["Ga", 0.3333, 1.0, 0.434], ["Ga", 0.1667, 0.1667, 0.434], ["Ga", 0.3333, 0.5, 0.434], ["Ga", 0.5, 0.8333, 0.434], ["Ga", 0.5, 0.3333, 0.434], ["Ga", 0.6667, 0.6667, 0.434], ["Ga", 0.8333, 1.0, 0.434], ["Ga", 0.6667, 0.1667, 0.434], ["Ga", 0.8333, 0.5, 0.434], ["Ga", 0.0, 0.8333, 0.434], ["Ga", 1.0, 0.3333, 0.434], ["N", 0.0, 0.5, 0.4203], ["N", 0.1667, 0.8333, 0.4203], ["N", 0.0, 0.0, 0.4203], ["N", 0.1667, 0.3333, 0.4203], ["N", 0.3333, 0.6667, 0.4203], ["N", 0.3333, 0.1667, 0.4203], ["N", 0.5, 0.5, 0.4203], ["N", 0.6667, 0.8333, 0.4203], ["N", 0.5, 0.0, 0.4203], ["N", 0.6667, 0.3333, 0.4203], ["N", 0.8333, 0.6667, 0.4203], ["N", 0.8333, 0.1667, 0.4203], ["Ga", 0.0, 0.5, 0.3784], ["Ga", 0.1667, 0.8333, 0.3784], ["Ga", 0.0, 0.0, 0.3784], ["Ga", 0.1667, 0.3333, 0.3784], ["Ga", 0.3333, 0.6667, 0.3784], ["Ga", 0.3333, 0.1667, 0.3784], ["Ga", 0.5, 0.5, 0.3784], ["Ga", 0.6667, 0.8333, 0.3784], ["Ga", 0.5, 0.0, 0.3784], ["Ga", 0.6667, 0.3333, 0.3784], ["Ga", 0.8333, 0.6667, 0.3784], ["Ga", 0.8333, 0.1667, 0.3784], ["N", 0.1667, 0.6667, 0.3647], ["N", 0.3333, 1.0, 0.3647], ["N", 0.1667, 0.1667, 0.3647], ["N", 0.3333, 0.5, 0.3647], ["N", 0.5, 0.8333, 0.3647], ["N", 0.5, 0.3333, 0.3647], ["N", 0.6667, 0.6667, 0.3647], ["N", 0.8333, 1.0, 0.3647], ["N", 0.6667, 0.1667, 0.3647], ["N", 0.8333, 0.5, 0.3647], ["N", 0.0, 0.8333, 0.3647], ["N", 1.0, 0.3333, 0.3647], ["H", 0.3333, 1.0, 0.3429], ["H", 0.1667, 0.1667, 0.3429], ["H", 0.3333, 0.5, 0.3429], ["H", 0.5, 0.8333, 0.3429], ["H", 0.6667, 0.6667, 0.3429], ["H", 0.6667, 0.1667, 0.3429], ["H", 0.8333, 0.5, 0.3429], ["H", 0.0, 0.8333, 0.3429], ["H", 1.0, 0.3333, 0.3429], ["Ga", 0.0055, 0.5019, 0.9996], ["Ga", 0.1689, 0.8309, 0.9995], ["Ga", 0.0029, 0.9983, 0.9996], ["Ga", 0.1676, 0.3342, 0.0025], ["Ga", 0.3359, 0.6625, 0.0014], ["Ga", 0.3337, 0.1671, 0.0082], ["Ga", 0.5011, 0.4995, 0.9988], ["Ga", 0.6667, 0.8316, 0.9978], ["Ga", 0.503, 0.004, 1.0], ["Ga", 0.6753, 0.3378, 0.002], ["Ga", 0.8392, 0.6692, 0.9985], ["Ga", 0.8265, 0.1598, 0.9969], ["N", 0.1714, 0.6679, 0.0142], ["N", 0.3339, 0.999, 0.0138], ["N", 0.1657, 0.1644, 0.0151], ["N", 0.3369, 0.4983, 0.0154], ["N", 0.5015, 0.8347, 0.013], ["N", 0.5028, 0.3338, 0.0139], ["N", 0.6699, 0.6663, 0.0122], ["N", 0.8349, 0.9972, 0.0125], ["N", 0.6687, 0.1674, 0.0143], ["N", 0.841, 0.5065, 0.0145], ["N", 0.0043, 0.8338, 0.0135], ["N", 0.9949, 0.3287, 0.0127], ["Ga", 0.167, 0.6664, 0.0557], ["Ga", 0.3334, 0.9975, 0.0564], ["Ga", 0.1644, 0.1659, 0.057], ["Ga", 0.3344, 0.5002, 0.0563], ["Ga", 0.5008, 0.8333, 0.0551], ["Ga", 0.5023, 0.3359, 0.0564], ["Ga", 0.6678, 0.6673, 0.0546], ["Ga", 0.8331, 0.9997, 0.0546], ["Ga", 0.6678, 0.1666, 0.0556], ["Ga", 0.8355, 0.5022, 0.0557], ["Ga", 0.0002, 0.833, 0.0552], ["Ga", 0.9977, 0.3324, 0.0549], ["N", 0.0, 0.5, 0.0693], ["N", 0.1667, 0.8333, 0.0693], ["N", 0.0, 0.0, 0.0693], ["N", 0.1667, 0.3333, 0.0693], ["N", 0.3333, 0.6667, 0.0693], ["N", 0.3333, 0.1667, 0.0693], ["N", 0.5, 0.5, 0.0693], ["N", 0.6667, 0.8333, 0.0693], ["N", 0.5, 0.0, 0.0693], ["N", 0.6667, 0.3333, 0.0693], ["N", 0.8333, 0.6667, 0.0693], ["N", 0.8333, 0.1667, 0.0693], ["Ga", 0.0, 0.5, 0.1112], ["Ga", 0.1667, 0.8333, 0.1112], ["Ga", 0.0, 0.0, 0.1112], ["Ga", 0.1667, 0.3333, 0.1112], ["Ga", 0.3333, 0.6667, 0.1112], ["Ga", 0.3333, 0.1667, 0.1112], ["Ga", 0.5, 0.5, 0.1112], ["Ga", 0.6667, 0.8333, 0.1112], ["Ga", 0.5, 0.0, 0.1112], ["Ga", 0.6667, 0.3333, 0.1112], ["Ga", 0.8333, 0.6667, 0.1112], ["Ga", 0.8333, 0.1667, 0.1112], ["N", 0.1667, 0.6667, 0.125], ["N", 0.3333, 1.0, 0.125], ["N", 0.1667, 0.1667, 0.125], ["N", 0.3333, 0.5, 0.125], ["N", 0.5, 0.8333, 0.125], ["N", 0.5, 0.3333, 0.125], ["N", 0.6667, 0.6667, 0.125], ["N", 0.8333, 1.0, 0.125], ["N", 0.6667, 0.1667, 0.125], ["N", 0.8333, 0.5, 0.125], ["N", 0.0, 0.8333, 0.125], ["N", 1.0, 0.3333, 0.125], ["Ga", 0.1667, 0.6667, 0.1669], ["Ga", 0.3333, 1.0, 0.1669], ["Ga", 0.1667, 0.1667, 0.1669], ["Ga", 0.3333, 0.5, 0.1669], ["Ga", 0.5, 0.8333, 0.1669], ["Ga", 0.5, 0.3333, 0.1669], ["Ga", 0.6667, 0.6667, 0.1669], ["Ga", 0.8333, 1.0, 0.1669], ["Ga", 0.6667, 0.1667, 0.1669], ["Ga", 0.8333, 0.5, 0.1669], ["Ga", 0.0, 0.8333, 0.1669], ["Ga", 1.0, 0.3333, 0.1669], ["N", 0.0, 0.5, 0.1806], ["N", 0.1667, 0.8333, 0.1806], ["N", 0.0, 0.0, 0.1806], ["N", 0.1667, 0.3333, 0.1806], ["N", 0.3333, 0.6667, 0.1806], ["N", 0.3333, 0.1667, 0.1806], ["N", 0.5, 0.5, 0.1806], ["N", 0.6667, 0.8333, 0.1806], ["N", 0.5, 0.0, 0.1806], ["N", 0.6667, 0.3333, 0.1806], ["N", 0.8333, 0.6667, 0.1806], ["N", 0.8333, 0.1667, 0.1806], ["Ga", 0.0, 0.5, 0.2225], ["Ga", 0.1667, 0.8333, 0.2225], ["Ga", 0.0, 0.0, 0.2225], ["Ga", 0.1667, 0.3333, 0.2225], ["Ga", 0.3333, 0.6667, 0.2225], ["Ga", 0.3333, 0.1667, 0.2225], ["Ga", 0.5, 0.5, 0.2225], ["Ga", 0.6667, 0.8333, 0.2225], ["Ga", 0.5, 0.0, 0.2225], ["Ga", 0.6667, 0.3333, 0.2225], ["Ga", 0.8333, 0.6667, 0.2225], ["Ga", 0.8333, 0.1667, 0.2225], ["N", 0.1667, 0.6667, 0.2362], ["N", 0.3333, 1.0, 0.2362], ["N", 0.1667, 0.1667, 0.2362], ["N", 0.3333, 0.5, 0.2362], ["N", 0.5, 0.8333, 0.2362], ["N", 0.5, 0.3333, 0.2362], ["N", 0.6667, 0.6667, 0.2362], ["N", 0.8333, 1.0, 0.2362], ["N", 0.6667, 0.1667, 0.2362], ["N", 0.8333, 0.5, 0.2362], ["N", 0.0, 0.8333, 0.2362], ["N", 1.0, 0.3333, 0.2362], ["H", 0.3333, 1.0, 0.258], ["H", 0.1667, 0.1667, 0.258], ["H", 0.3333, 0.5, 0.258], ["H", 0.5, 0.8333, 0.258], ["H", 0.6667, 0.6667, 0.258], ["H", 0.6667, 0.1667, 0.258], ["H", 0.8333, 0.5, 0.258], ["H", 0.0, 0.8333, 0.258], ["H", 1.0, 0.3333, 0.258], ["Zr", 0.7436, 0.5434, 0.8246], ["Zr", 0.2818, 0.9343, 0.7224], ["Zr", 0.601, 0.2237, 0.8263], ["O", 0.4588, 0.5347, 0.9027], ["O", 0.8785, 0.0959, 0.8973], ["Zr", 0.772, 0.6673, 0.7314], ["Zr", 0.2752, 0.1239, 0.8676], ["O", 0.6596, 0.6068, 0.8579], ["Zr", 0.7965, 0.4718, 0.6662], ["O", 0.1759, 0.3227, 0.9643], ["O", 0.9962, 0.6537, 0.6856], ["O", 0.385, 0.6101, 0.789], ["O", 0.4341, 0.0945, 0.8515], ["O", 0.654, 0.3731, 0.8559], ["Zr", 0.0486, 0.7465, 0.8695], ["O", 0.8653, 0.6909, 0.958], ["O", 0.4771, 0.6747, 0.6888], ["O", 0.2361, 0.0929, 0.8205], ["O", 0.9211, 0.5644, 0.8482], ["O", 0.7885, 0.1483, 0.7465], ["O", 0.132, 0.3889, 0.825], ["Zr", 0.9506, 0.4147, 0.8284], ["O", 0.1968, 0.2972, 0.9082], ["O", 0.6472, 0.8393, 0.8859], ["O", 0.1804, 0.9501, 0.7616], ["O", 0.921, 0.7203, 0.7993], ["O", 0.0032, 0.3793, 0.8697], ["O", 0.5025, 0.1184, 0.7899], ["O", 0.0312, 0.6762, 0.9125], ["O", 0.3759, 0.1865, 0.739], ["O", 0.2856, 0.8175, 0.7929], ["Zr", 0.981, 0.3073, 0.6668], ["Zr", 0.1824, 0.6871, 0.6658], ["O", 0.1674, 0.9902, 0.6906], ["Zr", 0.8533, 0.858, 0.7998], ["O", 0.4891, 0.8355, 0.828], ["Zr", 0.3185, 0.4622, 0.937], ["Zr", 0.4899, 0.3504, 0.7147], ["O", 0.8847, 0.8316, 0.9063], ["Zr", 0.5354, 0.4247, 0.8828], ["O", 0.9062, 0.622, 0.7466], ["Zr", 0.3306, 0.1276, 0.7816], ["O", 0.5564, 0.2278, 0.6979], ["O", 0.161, 0.3255, 0.6425], ["O", 0.7663, 0.8988, 0.8345], ["Ca", 0.464, 0.1211, 0.6573], ["O", 0.8487, 0.183, 0.6393], ["Ca", 0.0032, 0.1707, 0.9375], ["O", 0.3164, 0.6267, 0.9624], ["O", 0.3567, 0.5972, 0.8537], ["O", 0.7873, 0.8261, 0.7575], ["Ca", 0.8762, 0.0174, 0.7259], ["O", 0.5612, 0.5105, 0.7456], ["O", 0.6585, 0.3325, 0.6396], ["Ca", 0.4315, 0.9089, 0.8726], ["Ca", 0.5093, 0.9217, 0.7812], ["Ca", 0.668, 0.6765, 0.9287], ["O", 0.8631, 0.8178, 0.7009], ["Zr", 0.5514, 0.8553, 0.6664], ["O", 0.6836, 0.4869, 0.9133], ["Zr", 0.216, 0.6869, 0.9345], ["O", 0.1556, 0.5049, 0.6858], ["O", 0.6679, 0.8297, 0.6397], ["O", 0.0231, 0.531, 0.9606], ["O", 0.2123, 0.7508, 0.8532], ["O", 0.0139, 0.991, 0.6422], ["Ca", 0.0092, 0.5168, 0.7235], ["Zr", 0.6055, 0.9587, 0.9355], ["Zr", 0.881, 0.9434, 0.8721], ["O", 0.4738, 0.5016, 0.6389], ["O", 0.5096, 0.972, 0.6379], ["Zr", 0.2831, 0.6628, 0.8184], ["O", 0.4897, 0.495, 0.96], ["Zr", 0.1341, 0.2062, 0.8167], ["O", 0.1779, 0.7375, 0.7361], ["O", 0.1373, 0.8095, 0.6399], ["O", 0.7711, 0.206, 0.8399], ["Zr", 0.5726, 0.7307, 0.8507], ["O", 0.8457, 0.343, 0.693], ["O", 0.7029, 0.3723, 0.9642], ["O", 0.7946, 0.1169, 0.9584], ["O", 0.7863, 0.3958, 0.8054], ["O", 0.3349, 0.8598, 0.6852], ["O", 0.6423, 0.8235, 0.9584], ["O", 0.6877, 0.0009, 0.6943], ["O", 0.0784, 0.5683, 0.7982], ["Zr", 0.9758, 0.8183, 0.6669], ["O", 0.3327, 0.3294, 0.8558], ["Zr", 0.2058, 0.4114, 0.8741], ["O", 0.0317, 0.002, 0.9601], ["Zr", 0.6627, 0.1346, 0.7178], ["O", 0.1638, 0.948, 0.8946], ["O", 0.6919, 0.5101, 0.6984], ["Zr", 0.8522, 0.5041, 0.9368], ["O", 0.2917, 0.2982, 0.7844], ["O", 0.0692, 0.1245, 0.8574], ["O", 0.3361, 0.3347, 0.6895], ["O", 0.4002, 0.8313, 0.9189], ["O", 0.4752, 0.9911, 0.7358], ["Ca", 0.5674, 0.2227, 0.9304], ["Zr", 0.8089, 0.2173, 0.8839], ["O", 0.6519, 0.6573, 0.8051], ["Zr", 0.1697, 0.153, 0.6682], ["O", 0.985, 0.4886, 0.6419], ["Zr", 0.0921, 0.7393, 0.7762], ["O", 0.4188, 0.2274, 0.8988], ["O", 0.1787, 0.8333, 0.9595], ["O", 0.5475, 0.3814, 0.8067], ["O", 0.6145, 0.0816, 0.901], ["O", 0.3106, 0.1671, 0.6388], ["O", 0.9662, 0.8448, 0.8484], ["O", 0.9836, 0.0635, 0.7926], ["O", 0.5118, 0.031, 0.961], ["O", 0.2128, 0.5385, 0.9096], ["Zr", 0.4734, 0.4934, 0.7851], ["O", 0.8212, 0.3395, 0.915], ["Zr", 0.3509, 0.5094, 0.6668], ["Zr", 0.0389, 0.8629, 0.934], ["O", 0.3263, 0.6628, 0.6403], ["O", 0.835, 0.6531, 0.6417], ["O", 0.0222, 0.1772, 0.6908]]}, "structure_after_r2scan": {"lattice_angstrom": [[9.567, 5.524, 0.0], [-9.567, 5.524, 0.0], [0.0, 0.0, 46.692]], "sites_fractional": [["Ga", 0.9969, 0.4956, 0.6014], ["Ga", 0.1637, 0.8306, 0.6003], ["Ga", 0.998, 0.9974, 0.6015], ["Ga", 0.1652, 0.3308, 0.6011], ["Ga", 0.3332, 0.6636, 0.5996], ["Ga", 0.3295, 0.1662, 0.5994], ["Ga", 0.4987, 0.4976, 0.6008], ["Ga", 0.6668, 0.8292, 0.6009], ["Ga", 0.5021, 0.9922, 0.599], ["Ga", 0.6651, 0.3302, 0.5997], ["Ga", 0.8304, 0.6614, 0.6011], ["Ga", 0.8316, 0.1639, 0.6007], ["N", 0.1646, 0.6634, 0.5874], ["N", 0.333, 0.9976, 0.5876], ["N", 0.1618, 0.1639, 0.5869], ["N", 0.3302, 0.496, 0.5868], ["N", 0.4997, 0.8262, 0.5858], ["N", 0.4986, 0.3313, 0.5867], ["N", 0.6667, 0.6627, 0.5871], ["N", 0.8331, 0.9976, 0.5874], ["N", 0.6658, 0.1641, 0.5866], ["N", 0.8327, 0.4974, 0.587], ["N", 0.9965, 0.8305, 0.5874], ["N", 0.0003, 0.3322, 0.5871], ["Ga", 0.1662, 0.6659, 0.5455], ["Ga", 0.3334, 0.9997, 0.5454], ["Ga", 0.1654, 0.1665, 0.5452], ["Ga", 0.3327, 0.4992, 0.5453], ["Ga", 0.5002, 0.8321, 0.5447], ["Ga", 0.5001, 0.3336, 0.5452], ["Ga", 0.6668, 0.6663, 0.5455], ["Ga", 0.8335, 0.9998, 0.5456], ["Ga", 0.6671, 0.1667, 0.5451], ["Ga", 0.8337, 0.5001, 0.5453], ["Ga", 0.9991, 0.8331, 0.5455], ["Ga", 0.0004, 0.3335, 0.5455], ["N", 0.0, 0.5, 0.5316], ["N", 0.1667, 0.8333, 0.5316], ["N", 0.0, 0.0, 0.5316], ["N", 0.1667, 0.3333, 0.5316], ["N", 0.3333, 0.6667, 0.5316], ["N", 0.3333, 0.1667, 0.5316], ["N", 0.5, 0.5, 0.5316], ["N", 0.6667, 0.8333, 0.5316], ["N", 0.5, 0.0, 0.5316], ["N", 0.6667, 0.3333, 0.5316], ["N", 0.8333, 0.6667, 0.5316], ["N", 0.8333, 0.1667, 0.5316], ["Ga", 0.0, 0.5, 0.4897], ["Ga", 0.1667, 0.8333, 0.4897], ["Ga", 0.0, 0.0, 0.4897], ["Ga", 0.1667, 0.3333, 0.4897], ["Ga", 0.3333, 0.6667, 0.4897], ["Ga", 0.3333, 0.1667, 0.4897], ["Ga", 0.5, 0.5, 0.4897], ["Ga", 0.6667, 0.8333, 0.4897], ["Ga", 0.5, 0.0, 0.4897], ["Ga", 0.6667, 0.3333, 0.4897], ["Ga", 0.8333, 0.6667, 0.4897], ["Ga", 0.8333, 0.1667, 0.4897], ["N", 0.1667, 0.6667, 0.4759], ["N", 0.3333, 1.0, 0.4759], ["N", 0.1667, 0.1667, 0.4759], ["N", 0.3333, 0.5, 0.4759], ["N", 0.5, 0.8333, 0.4759], ["N", 0.5, 0.3333, 0.4759], ["N", 0.6667, 0.6667, 0.4759], ["N", 0.8333, 1.0, 0.4759], ["N", 0.6667, 0.1667, 0.4759], ["N", 0.8333, 0.5, 0.4759], ["N", 0.0, 0.8333, 0.4759], ["N", 1.0, 0.3333, 0.4759], ["Ga", 0.1667, 0.6667, 0.434], ["Ga", 0.3333, 1.0, 0.434], ["Ga", 0.1667, 0.1667, 0.434], ["Ga", 0.3333, 0.5, 0.434], ["Ga", 0.5, 0.8333, 0.434], ["Ga", 0.5, 0.3333, 0.434], ["Ga", 0.6667, 0.6667, 0.434], ["Ga", 0.8333, 1.0, 0.434], ["Ga", 0.6667, 0.1667, 0.434], ["Ga", 0.8333, 0.5, 0.434], ["Ga", 0.0, 0.8333, 0.434], ["Ga", 1.0, 0.3333, 0.434], ["N", 0.0, 0.5, 0.4203], ["N", 0.1667, 0.8333, 0.4203], ["N", 0.0, 0.0, 0.4203], ["N", 0.1667, 0.3333, 0.4203], ["N", 0.3333, 0.6667, 0.4203], ["N", 0.3333, 0.1667, 0.4203], ["N", 0.5, 0.5, 0.4203], ["N", 0.6667, 0.8333, 0.4203], ["N", 0.5, 0.0, 0.4203], ["N", 0.6667, 0.3333, 0.4203], ["N", 0.8333, 0.6667, 0.4203], ["N", 0.8333, 0.1667, 0.4203], ["Ga", 0.0, 0.5, 0.3784], ["Ga", 0.1667, 0.8333, 0.3784], ["Ga", 0.0, 0.0, 0.3784], ["Ga", 0.1667, 0.3333, 0.3784], ["Ga", 0.3333, 0.6667, 0.3784], ["Ga", 0.3333, 0.1667, 0.3784], ["Ga", 0.5, 0.5, 0.3784], ["Ga", 0.6667, 0.8333, 0.3784], ["Ga", 0.5, 0.0, 0.3784], ["Ga", 0.6667, 0.3333, 0.3784], ["Ga", 0.8333, 0.6667, 0.3784], ["Ga", 0.8333, 0.1667, 0.3784], ["N", 0.1667, 0.6667, 0.3647], ["N", 0.3333, 1.0, 0.3647], ["N", 0.1667, 0.1667, 0.3647], ["N", 0.3333, 0.5, 0.3647], ["N", 0.5, 0.8333, 0.3647], ["N", 0.5, 0.3333, 0.3647], ["N", 0.6667, 0.6667, 0.3647], ["N", 0.8333, 1.0, 0.3647], ["N", 0.6667, 0.1667, 0.3647], ["N", 0.8333, 0.5, 0.3647], ["N", 0.0, 0.8333, 0.3647], ["N", 1.0, 0.3333, 0.3647], ["H", 0.3333, 1.0, 0.3429], ["H", 0.1667, 0.1667, 0.3429], ["H", 0.3333, 0.5, 0.3429], ["H", 0.5, 0.8333, 0.3429], ["H", 0.6667, 0.6667, 0.3429], ["H", 0.6667, 0.1667, 0.3429], ["H", 0.8333, 0.5, 0.3429], ["H", 0.0, 0.8333, 0.3429], ["H", 1.0, 0.3333, 0.3429], ["Ga", 0.0049, 0.5058, 0.9994], ["Ga", 0.1679, 0.8348, 0.9994], ["Ga", 0.0034, 0.0025, 0.9999], ["Ga", 0.1666, 0.337, 0.0019], ["Ga", 0.3348, 0.6661, 0.0015], ["Ga", 0.3334, 0.1699, 0.0077], ["Ga", 0.4988, 0.502, 0.9985], ["Ga", 0.6658, 0.8355, 0.9979], ["Ga", 0.5026, 0.0088, 0.0009], ["Ga", 0.6749, 0.3405, 0.0016], ["Ga", 0.838, 0.6724, 0.9986], ["Ga", 0.8285, 0.1644, 0.9973], ["N", 0.1707, 0.6716, 0.0143], ["N", 0.3327, 0.0018, 0.0142], ["N", 0.1664, 0.1687, 0.0151], ["N", 0.3353, 0.5012, 0.0152], ["N", 0.5009, 0.8384, 0.0133], ["N", 0.5025, 0.3369, 0.0137], ["N", 0.6683, 0.669, 0.0121], ["N", 0.8348, 0.0002, 0.0127], ["N", 0.67, 0.1716, 0.0145], ["N", 0.8404, 0.5095, 0.0144], ["N", 0.0033, 0.8366, 0.0136], ["N", 0.9955, 0.3332, 0.0129], ["Ga", 0.1668, 0.6669, 0.0555], ["Ga", 0.333, 0.998, 0.0564], ["Ga", 0.1646, 0.1666, 0.0568], ["Ga", 0.334, 0.5003, 0.056], ["Ga", 0.5006, 0.8337, 0.0552], ["Ga", 0.5023, 0.3361, 0.0562], ["Ga", 0.6675, 0.6676, 0.0544], ["Ga", 0.833, 0.0, 0.0546], ["Ga", 0.6681, 0.1674, 0.0557], ["Ga", 0.8355, 0.5026, 0.0555], ["Ga", 1.0, 0.8332, 0.0552], ["Ga", 0.9979, 0.333, 0.0548], ["N", 0.0, 0.5, 0.0693], ["N", 0.1667, 0.8333, 0.0693], ["N", 0.0, 0.0, 0.0693], ["N", 0.1667, 0.3333, 0.0693], ["N", 0.3333, 0.6667, 0.0693], ["N", 0.3333, 0.1667, 0.0693], ["N", 0.5, 0.5, 0.0693], ["N", 0.6667, 0.8333, 0.0693], ["N", 0.5, 0.0, 0.0693], ["N", 0.6667, 0.3333, 0.0693], ["N", 0.8333, 0.6667, 0.0693], ["N", 0.8333, 0.1667, 0.0693], ["Ga", 0.0, 0.5, 0.1112], ["Ga", 0.1667, 0.8333, 0.1112], ["Ga", 0.0, 0.0, 0.1112], ["Ga", 0.1667, 0.3333, 0.1112], ["Ga", 0.3333, 0.6667, 0.1112], ["Ga", 0.3333, 0.1667, 0.1112], ["Ga", 0.5, 0.5, 0.1112], ["Ga", 0.6667, 0.8333, 0.1112], ["Ga", 0.5, 0.0, 0.1112], ["Ga", 0.6667, 0.3333, 0.1112], ["Ga", 0.8333, 0.6667, 0.1112], ["Ga", 0.8333, 0.1667, 0.1112], ["N", 0.1667, 0.6667, 0.125], ["N", 0.3333, 1.0, 0.125], ["N", 0.1667, 0.1667, 0.125], ["N", 0.3333, 0.5, 0.125], ["N", 0.5, 0.8333, 0.125], ["N", 0.5, 0.3333, 0.125], ["N", 0.6667, 0.6667, 0.125], ["N", 0.8333, 1.0, 0.125], ["N", 0.6667, 0.1667, 0.125], ["N", 0.8333, 0.5, 0.125], ["N", 0.0, 0.8333, 0.125], ["N", 1.0, 0.3333, 0.125], ["Ga", 0.1667, 0.6667, 0.1669], ["Ga", 0.3333, 1.0, 0.1669], ["Ga", 0.1667, 0.1667, 0.1669], ["Ga", 0.3333, 0.5, 0.1669], ["Ga", 0.5, 0.8333, 0.1669], ["Ga", 0.5, 0.3333, 0.1669], ["Ga", 0.6667, 0.6667, 0.1669], ["Ga", 0.8333, 1.0, 0.1669], ["Ga", 0.6667, 0.1667, 0.1669], ["Ga", 0.8333, 0.5, 0.1669], ["Ga", 0.0, 0.8333, 0.1669], ["Ga", 1.0, 0.3333, 0.1669], ["N", 0.0, 0.5, 0.1806], ["N", 0.1667, 0.8333, 0.1806], ["N", 0.0, 0.0, 0.1806], ["N", 0.1667, 0.3333, 0.1806], ["N", 0.3333, 0.6667, 0.1806], ["N", 0.3333, 0.1667, 0.1806], ["N", 0.5, 0.5, 0.1806], ["N", 0.6667, 0.8333, 0.1806], ["N", 0.5, 0.0, 0.1806], ["N", 0.6667, 0.3333, 0.1806], ["N", 0.8333, 0.6667, 0.1806], ["N", 0.8333, 0.1667, 0.1806], ["Ga", 0.0, 0.5, 0.2225], ["Ga", 0.1667, 0.8333, 0.2225], ["Ga", 0.0, 0.0, 0.2225], ["Ga", 0.1667, 0.3333, 0.2225], ["Ga", 0.3333, 0.6667, 0.2225], ["Ga", 0.3333, 0.1667, 0.2225], ["Ga", 0.5, 0.5, 0.2225], ["Ga", 0.6667, 0.8333, 0.2225], ["Ga", 0.5, 0.0, 0.2225], ["Ga", 0.6667, 0.3333, 0.2225], ["Ga", 0.8333, 0.6667, 0.2225], ["Ga", 0.8333, 0.1667, 0.2225], ["N", 0.1667, 0.6667, 0.2362], ["N", 0.3333, 1.0, 0.2362], ["N", 0.1667, 0.1667, 0.2362], ["N", 0.3333, 0.5, 0.2362], ["N", 0.5, 0.8333, 0.2362], ["N", 0.5, 0.3333, 0.2362], ["N", 0.6667, 0.6667, 0.2362], ["N", 0.8333, 1.0, 0.2362], ["N", 0.6667, 0.1667, 0.2362], ["N", 0.8333, 0.5, 0.2362], ["N", 0.0, 0.8333, 0.2362], ["N", 1.0, 0.3333, 0.2362], ["H", 0.3333, 1.0, 0.258], ["H", 0.1667, 0.1667, 0.258], ["H", 0.3333, 0.5, 0.258], ["H", 0.5, 0.8333, 0.258], ["H", 0.6667, 0.6667, 0.258], ["H", 0.6667, 0.1667, 0.258], ["H", 0.8333, 0.5, 0.258], ["H", 0.0, 0.8333, 0.258], ["H", 1.0, 0.3333, 0.258], ["Zr", 0.7703, 0.5715, 0.8306], ["Zr", 0.2853, 0.9358, 0.7206], ["Zr", 0.6062, 0.2471, 0.827], ["O", 0.4471, 0.5325, 0.9029], ["O", 0.8766, 0.1044, 0.8938], ["Zr", 0.7748, 0.6638, 0.7308], ["Zr", 0.2763, 0.1221, 0.8671], ["O", 0.6223, 0.5952, 0.8552], ["Zr", 0.7975, 0.4705, 0.6668], ["O", 0.1647, 0.323, 0.9637], ["O", 0.9969, 0.6506, 0.6851], ["O", 0.421, 0.6213, 0.7992], ["O", 0.4487, 0.1107, 0.8531], ["O", 0.6752, 0.3907, 0.8599], ["Zr", 0.058, 0.7517, 0.8702], ["O", 0.8603, 0.6961, 0.9583], ["O", 0.4789, 0.6738, 0.6888], ["O", 0.2454, 0.0871, 0.8203], ["O", 0.9494, 0.5704, 0.8486], ["O", 0.7691, 0.1257, 0.7488], ["O", 0.1287, 0.3777, 0.824], ["Zr", 0.9602, 0.4187, 0.8266], ["O", 0.1865, 0.3101, 0.907], ["O", 0.6463, 0.8476, 0.8756], ["O", 0.17, 0.9446, 0.7571], ["O", 0.9623, 0.7576, 0.8009], ["O", 0.0098, 0.3855, 0.8686], ["O", 0.5108, 0.1429, 0.7896], ["O", 0.0281, 0.684, 0.9126], ["O", 0.3735, 0.1764, 0.7372], ["O", 0.3024, 0.8446, 0.7882], ["Zr", 0.9851, 0.3075, 0.6662], ["Zr", 0.1839, 0.6851, 0.6655], ["O", 0.1699, 0.9885, 0.689], ["Zr", 0.8714, 0.8723, 0.7949], ["O", 0.5014, 0.8683, 0.8242], ["Zr", 0.3079, 0.4658, 0.9367], ["Zr", 0.4897, 0.347, 0.7155], ["O", 0.8729, 0.8584, 0.9107], ["Zr", 0.5298, 0.4294, 0.8824], ["O", 0.9105, 0.6214, 0.7468], ["Zr", 0.3218, 0.1101, 0.7805], ["O", 0.566, 0.2347, 0.6974], ["O", 0.1642, 0.3254, 0.6421], ["O", 0.7816, 0.913, 0.828], ["Ca", 0.4705, 0.1263, 0.6571], ["O", 0.8517, 0.1818, 0.6391], ["Ca", 0.9977, 0.168, 0.9352], ["O", 0.3123, 0.633, 0.9627], ["O", 0.3607, 0.6275, 0.8536], ["O", 0.7924, 0.8284, 0.7546], ["Ca", 0.8803, 0.0159, 0.7244], ["O", 0.5679, 0.5053, 0.7466], ["O", 0.6639, 0.3326, 0.6393], ["Ca", 0.4594, 0.9154, 0.8722], ["Ca", 0.5467, 0.9664, 0.779], ["Ca", 0.6577, 0.6779, 0.9296], ["O", 0.8674, 0.8156, 0.7], ["Zr", 0.5495, 0.8546, 0.6662], ["O", 0.6777, 0.494, 0.9136], ["Zr", 0.2178, 0.6997, 0.935], ["O", 0.16, 0.5039, 0.6854], ["O", 0.6648, 0.8263, 0.6395], ["O", 0.0199, 0.5396, 0.9608], ["O", 0.2313, 0.7874, 0.8511], ["O", 0.0151, 0.9908, 0.6419], ["Ca", 0.0184, 0.519, 0.723], ["Zr", 0.6057, 0.9739, 0.9377], ["Zr", 0.8629, 0.9382, 0.8711], ["O", 0.4776, 0.5001, 0.639], ["O", 0.5143, 0.9761, 0.6376], ["Zr", 0.2983, 0.7036, 0.818], ["O", 0.4796, 0.4958, 0.96], ["Zr", 0.143, 0.2063, 0.8168], ["O", 0.1852, 0.7371, 0.7335], ["O", 0.1386, 0.8065, 0.6395], ["O", 0.7744, 0.2191, 0.8382], ["Zr", 0.5793, 0.7397, 0.8378], ["O", 0.852, 0.3421, 0.6935], ["O", 0.6997, 0.3762, 0.9639], ["O", 0.7957, 0.1237, 0.9589], ["O", 0.7982, 0.4238, 0.8066], ["O", 0.341, 0.8592, 0.6835], ["O", 0.6368, 0.8295, 0.9589], ["O", 0.6912, 0.0024, 0.6931], ["O", 0.1002, 0.5831, 0.7973], ["Zr", 0.9778, 0.8175, 0.6661], ["O", 0.3195, 0.3249, 0.8551], ["Zr", 0.2182, 0.4356, 0.8729], ["O", 0.0356, 0.0106, 0.9609], ["Zr", 0.6695, 0.1372, 0.7167], ["O", 0.1507, 0.9486, 0.8937], ["O", 0.6935, 0.5108, 0.698], ["Zr", 0.8488, 0.5098, 0.9367], ["O", 0.3094, 0.2962, 0.7846], ["O", 0.0594, 0.0904, 0.8536], ["O", 0.3383, 0.3343, 0.6895], ["O", 0.4046, 0.8427, 0.9199], ["O", 0.4806, 0.9983, 0.7338], ["Ca", 0.5623, 0.2315, 0.9297], ["Zr", 0.8117, 0.2322, 0.8824], ["O", 0.6831, 0.6701, 0.8032], ["Zr", 0.1732, 0.1532, 0.6679], ["O", 0.9889, 0.4873, 0.6416], ["Zr", 0.0987, 0.7432, 0.7739], ["O", 0.4087, 0.2323, 0.8993], ["O", 0.1762, 0.8423, 0.9596], ["O", 0.5609, 0.4015, 0.8128], ["O", 0.6218, 0.0909, 0.9024], ["O", 0.3137, 0.167, 0.6385], ["O", 0.901, 0.7757, 0.8553], ["O", 0.0087, 0.0762, 0.7878], ["O", 0.5099, 0.0445, 0.9623], ["O", 0.213, 0.5547, 0.9092], ["Zr", 0.488, 0.4913, 0.7875], ["O", 0.8257, 0.3509, 0.9145], ["Zr", 0.3542, 0.5088, 0.6667], ["Zr", 0.0288, 0.868, 0.9341], ["O", 0.3291, 0.6627, 0.6401], ["O", 0.8355, 0.65, 0.6415], ["O", 0.0262, 0.1784, 0.6904]]}, "definitions": "The barrier for holes is the channel's valence edge less the insulator's, and that for electrons is the insulator's conduction edge less the channel's. By our own rule, the glass's valence edge passes over one filled level for every 20 anions, which in oxides usually puts it 0.2 to 0.7 eV under the highest, and with nitrogen can put it further. Its conduction edge passes over up to as many empty levels that are spread over fewer than ten atoms.", "run_times": ["r²SCAN and HSE06 on the channel's crystal (4 atoms): 11 s on 16 vCPUs (Intel Xeon).", "melt, quench and vibrations of the glass with PET-MAD, 6 runs (98 atoms): 1,842 to 2,009 s each on 4 vCPUs (AMD EPYC).", "r²SCAN relaxation of the glass in the DFT code, 6 runs (98 atoms): 168 to 707 s each on 16 vCPUs (AMD EPYC, Intel Xeon).", "levels of the glass in the DFT code, once with HSE06 and twice with dielectric-dependent PBE0, 6 runs (98 atoms): 200 to 255 s each on 16 vCPUs (AMD EPYC).", "melt and quench of the insulator on the channel with PET-MAD, 10 runs (289 atoms): 650 to 1,430 s each on 16 vCPUs (AMD EPYC, Intel Xeon).", "r²SCAN relaxation of the stack in the DFT code, 10 runs (379 atoms): 449 to 1,597 s each on 16 vCPUs (AMD EPYC, Intel Xeon)."]}